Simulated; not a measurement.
{"formula": "W2MoMn5B2", "space_group": "P4/mbm", "property": "Bader charges", "method": {"name": "r²SCAN, with Bader's analysis of the density", "program": "our DFT code", "known_error": "In our tests on over 100 crystals, our DFT code's and VASP's mean charges of an element differed by 0.01 e in the median, and by about 0.3 e at most, in perchlorates, where our DFT code's match a calculation with all the electrons."}, "notes": ["A Bader charge is not an oxidation state: in a salt it's usually smaller, and in an alloy it also counts how the atoms share the space.", "Our own script averages the atoms' charges, and gives any maximum of the density on a bond between two like atoms of a non-metal or metalloid to those atoms.", "Electrons between the atoms, as in an electride, count as an atom's unless the density has a maximum there.", "The values leave out spin–orbit coupling.", "The remaining notes are on the crystal's structure and ground state.", "r²SCAN can give a metal moments that are too large, or that the real one lacks, and can choose the wrong order."], "caution": "The crystal's structure or ground state is in some doubt; see the notes after the results.", "values": {"mean_charges_e": {"W": 0.44, "Mo": 0.08, "Mn": 0.21, "B": -1.0}, "mean_basin_volumes_Å3": {"W": 15.4, "Mo": 14.6, "Mn": 10.3, "B": 9.0}}, "structure": {"cell": {"a": 8.534, "c": 3.153}, "sites": [["W", "4g", 0.1723, 0.6723, 0], ["Mo", "2a", 0, 0, 0], ["Mn", "2c", 0, 0.5, 0.5], ["Mn", "8j", 0.0686, 0.2164, 0.5], ["B", "4g", 0.3823, 0.8823, 0]], "relaxed_in": "r²SCAN", "starting_structure": "a calculated one from the Alexandria database"}, "ground_state": {"method": "r²SCAN", "program": "our DFT code", "energy_above_hull_meV_per_atom": 171, "magnetic_order": "antiferromagnetic", "kind_of_order_is_decided_in_this_method": false}, "notes_on_the_results": {"notes": ["The remaining notes are on the crystal's structure and ground state.", "The magnetic order is undecided, since the lowest states are too close to rank with confidence."]}, "run_times": {"this_property": ["Our DFT code, r²SCAN single point with Bader charges (20 atoms, 352 k-points, spin-polarised): 2.3 min on 16 vCPUs (Intel Xeon)."]}}